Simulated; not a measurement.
{"material": "amorphous SiO₂/largely crystalline HfO₂ with an oxide layer of 75% Ag and 25% Sr", "family": "dipole layers between amorphous silica and largely crystalline hafnia", "design": {"dopant": "Ag", "codopant": "Sr", "share": 25}, "added_cations_1e14_per_cm2": {"Ag": 5.44, "Sr": 1.81}, "method": "Learned potentials made this structure. NEP89 quenched the two films, and PET-MAD relaxed them, and then, with every mass set to 25 u, melted the middle of the stack at 5000 K, held it at 3200 K for 4.5 ps, cooled it to 1400 K in 9 ps and then to 100 K, and relaxed it. r²SCAN at 500 eV (PAW, Γ point, dipole correction) then relaxed it for up to 12 steps, towards 0.12 eV/Å. Atoms tagged 0 stayed where the potentials put them, and those tagged 2 moved as one body. The undoped stacks' and crystalline oxides' values were calculated beforehand in the DFT code, with the same PAW files. A threshold shift is the vacuum step of a blank, which is the same stack with a layer of HfO₂, less this stack's.", "check_against_measurements": "This method missed its check: for six elements, differences between mean shifts were 0.32 V off, where 0.25 was allowed and predicting no change gives 0.44. That supports a large change's direction, and not its size. The other quantities are unchecked. No measured shift was compared for Ag. Measured with Sr alone, in other stacks: the most negative of five caps of unknown dose (Kirsch et al., Applied Physics Letters, 2008), whose shifts were 0.25 to 0.6 V in size (Sivasubramani et al., VLSI Symposium 2007).", "limits": "There is no silicon channel, gate metal or fixed charge, and the layer was put at the interface by hand. The potentials have no explicit long-range electrostatics. PET-MAD's energies favour large dipoles more than r²SCAN's do, so it probably exaggerates differences between layers. The slab's free faces can set its gap. The melt's height is fixed by an assumed volume for each oxide, which the added thickness mostly repeats.", "note": "This is one small glass. Its step scatters from glass to glass by 0.6 to 1.2 V, depending on the layer, so only the mean of many is a prediction. A state's shares are as the DFT code divides it among the atoms, and another division would give other shares.", "zero_of_the_shifts": "The blank only adds HfO₂ to HfO₂, which should shift nothing, yet its vacuum step lies 0.26 ± 0.05 V from that of the stack with no layer, for an unknown cause. So the zero of these shifts is unsure by about that much, and those from the blank were mostly more negative than the measured ones.", "threshold_shift_of_all_cells_V": {"mean": -1.051, "standard_error": 0.075, "cells": 123, "mean_from_the_stack_with_no_layer": -0.787}, "r2SCAN": {"vacuum_step_hafnia_less_silica_eV": 0.362, "slab_gap_eV": 1.842, "highest_filled_state_shares": {"O": 0.75, "Si": 0.0, "Hf": 0.03, "Sr": 0.01, "Ag": 0.21}, "lowest_empty_state_shares": {"O": 0.37, "Si": 0.05, "Hf": 0.01, "Sr": 0.0, "Ag": 0.56}, "threshold_shift_V": -1.955, "largest_force_left_eV_per_angstrom": 0.062, "dopants": {"Ag": {"effective_coordination_number": 2.48, "oxygen_bond_angstrom": 2.236, "share_of_its_oxygens_on_Si": 0.62, "share_of_its_oxygens_on_Hf": 0.46}, "Sr": {"effective_coordination_number": 4.91, "oxygen_bond_angstrom": 2.492, "share_of_its_oxygens_on_Si": 0.5, "share_of_its_oxygens_on_Hf": 0.62}}, "Si_O_Si_bridges": 44, "oxygens_on_one_Si": 8, "O_O_bonds": 0}, "structure_from_the_learned_potentials": {"cell_angstrom": [10.5, 10.5, 29.0], "elements": "O O O Si O O Si O O Si Si Si O O Si Si O Si O Si O Si Si Si O O Si O Si O O O Si Si O O Si O O Si O O Si O O O O O O O O O O Si O Si Si O O Si O O O O O O O O Si O O O O O O O Hf Hf Hf Hf Hf Hf O Hf O Hf O O O O Hf O Hf O O O Hf O O Hf O O O O O O Hf Hf O O O O Hf Hf O O O O O O O O O O Hf O O O O O Hf Hf Hf Hf O Hf O Hf O O O O O Hf Sr O Ag Ag Ag Ag O Ag Sr O O O Ag", "tags": "1001000010000011101111011111001000101000010000101111001100011000011101012112222121111112122211222211221111112121212121112122212122112222121212211111111111111", "positions_angstrom": [[0.992, 10.367, 13.0], [1.394, 6.51, 7.602], [8.62, 4.161, 5.345], [0.591, 6.606, 11.119], [8.257, 10.079, 8.885], [5.277, 7.773, 5.817], [3.845, 8.242, 6.385], [9.301, 0.424, 6.783], [3.329, 9.079, 12.34], [4.896, 7.31, 9.095], [1.675, 0.043, 8.97], [8.517, 4.153, 8.473], [9.757, 8.275, 7.516], [2.667, 0.768, 7.933], [7.171, 9.578, 10.105], [7.134, 2.172, 11.08], [5.961, 2.498, 12.147], [6.628, 7.547, 6.671], [4.396, 6.326, 10.229], [1.8, 9.504, 11.915], [4.158, 2.122, 10.18], [7.346, 7.594, 12.375], [4.367, 3.67, 6.388], [4.263, 8.044, 13.173], [7.889, 8.464, 11.088], [10.001, 5.56, 11.79], [8.529, 4.928, 11.4], [0.985, 8.033, 11.81], [2.022, 5.938, 6.22], [6.277, 7.185, 8.237], [3.716, 6.49, 12.872], [3.202, 4.806, 6.253], [3.911, 0.792, 6.923], [8.727, 9.536, 7.434], [6.581, 2.666, 9.626], [3.847, 7.892, 7.988], [0.991, 1.364, 16.167], [3.892, 2.138, 5.965], [4.679, 3.568, 7.977], [0.535, 7.675, 8.323], [0.061, 2.708, 6.514], [8.35, 3.234, 11.656], [7.195, 4.681, 6.015], [7.486, 8.92, 6.603], [1.434, 8.998, 8.567], [0.747, 5.16, 5.503], [5.68, 8.881, 9.806], [3.81, 9.864, 6.142], [0.004, 7.0, 9.683], [7.253, 0.537, 10.988], [8.146, 7.994, 13.703], [3.634, 1.757, 12.818], [7.202, 4.192, 7.553], [10.064, 4.243, 6.164], [7.451, 5.945, 12.086], [3.507, 5.677, 11.46], [5.148, 2.332, 8.905], [7.341, 6.294, 5.954], [0.371, 0.977, 8.769], [4.382, 2.609, 11.725], [2.0, 10.388, 10.55], [2.702, 7.331, 5.63], [9.688, 4.899, 7.616], [8.979, 2.593, 8.589], [5.714, 4.137, 5.537], [1.965, 5.738, 11.026], [3.981, 4.192, 11.762], [8.31, 4.987, 9.815], [9.943, 1.676, 7.638], [4.257, 8.443, 14.717], [5.21, 1.019, 7.919], [5.776, 7.996, 12.59], [9.946, 0.84, 23.655], [1.218, 9.729, 18.148], [9.956, 1.863, 19.751], [1.196, 3.233, 21.639], [2.949, 4.65, 22.12], [1.196, 1.987, 23.227], [8.202, 7.232, 23.23], [9.952, 5.671, 18.377], [6.448, 4.651, 22.12], [8.151, 2.988, 19.497], [4.624, 4.409, 18.037], [8.189, 8.216, 19.496], [1.19, 4.47, 18.056], [2.99, 0.405, 18.261], [6.419, 1.855, 19.694], [8.208, 8.481, 21.648], [6.436, 4.351, 19.941], [1.198, 5.76, 21.84], [9.949, 9.896, 22.133], [1.2, 8.482, 21.647], [1.151, 3.044, 19.51], [2.918, 7.102, 19.881], [9.952, 8.528, 23.61], [2.948, 8.53, 23.603], [8.197, 1.985, 23.225], [2.946, 3.283, 23.595], [9.996, 7.093, 19.783], [6.431, 5.602, 18.089], [9.947, 3.281, 23.6], [4.697, 0.512, 21.836], [9.904, 9.608, 19.98], [8.189, 9.554, 17.978], [6.424, 9.621, 19.904], [1.02, 1.784, 17.78], [4.695, 8.256, 19.494], [2.943, 5.684, 18.45], [4.699, 5.764, 21.832], [4.511, 6.911, 17.918], [6.445, 3.282, 23.591], [2.922, 4.378, 20.013], [2.946, 9.898, 22.129], [6.405, 0.427, 18.146], [2.952, 6.088, 23.648], [4.605, 9.609, 17.957], [8.2, 0.508, 21.841], [8.186, 1.585, 17.954], [2.481, 0.677, 16.113], [2.87, 1.882, 19.645], [2.947, 0.842, 23.651], [6.421, 5.906, 16.156], [1.195, 0.51, 21.842], [4.695, 3.238, 21.637], [6.447, 9.899, 22.129], [8.259, 4.413, 18.055], [6.449, 6.088, 23.648], [8.355, 6.914, 17.844], [8.203, 3.233, 21.639], [8.2, 5.761, 21.836], [9.842, 0.361, 18.33], [4.712, 2.994, 19.477], [4.696, 1.988, 23.221], [4.7, 7.234, 23.227], [9.948, 6.086, 23.652], [9.949, 4.648, 22.125], [0.565, 2.572, 15.177], [1.199, 7.233, 23.231], [6.448, 7.099, 19.548], [6.45, 8.53, 23.6], [2.99, 9.643, 19.979], [4.698, 8.486, 21.644], [6.445, 0.841, 23.649], [1.221, 8.281, 19.536], [7.209, 8.179, 15.933], [4.681, 1.616, 17.881], [2.065, 2.621, 13.792], [2.741, 8.117, 16.379], [4.98, 5.67, 14.707], [9.965, 1.735, 13.192], [1.283, 6.952, 17.851], [8.326, 0.745, 15.367], [4.457, 0.458, 14.812], [9.963, 4.406, 19.994], [10.264, 0.286, 16.197], [6.424, 0.142, 16.073], [9.721, 9.347, 13.489]]}, "structure_after_r2SCAN": {"cell_angstrom": [10.5, 10.5, 29.0], "elements": "O O O Si O O Si O O Si Si Si O O Si Si O Si O Si O Si Si Si O O Si O Si O O O Si Si O O Si O O Si O O Si O O O O O O O O O O Si O Si Si O O Si O O O O O O O O Si O O O O O O O Hf Hf Hf Hf Hf Hf O Hf O Hf O O O O Hf O Hf O O O Hf O O Hf O O O O O O Hf Hf O O O O Hf Hf O O O O O O O O O O Hf O O O O O Hf Hf Hf Hf O Hf O Hf O O O O O Hf Sr O Ag Ag Ag Ag O Ag Sr O O O Ag", "tags": "1001000010000011101111011111001000101000010000101111001100011000011101012112222121111112122211222211221111112121212121112122212122112222121212211111111111111", "positions_angstrom": [[0.933, 10.24, 13.0], [1.394, 6.51, 7.602], [8.62, 4.161, 5.345], [0.559, 6.535, 11.057], [8.257, 10.079, 8.885], [5.277, 7.773, 5.817], [3.845, 8.242, 6.385], [9.301, 0.424, 6.783], [3.31, 9.082, 12.312], [4.896, 7.31, 9.095], [1.675, 0.043, 8.97], [8.517, 4.153, 8.473], [9.757, 8.275, 7.516], [2.667, 0.768, 7.933], [7.16, 9.56, 10.114], [7.06, 2.15, 11.099], [5.853, 2.408, 12.14], [6.628, 7.547, 6.671], [4.35, 6.284, 10.154], [1.756, 9.438, 11.896], [4.127, 2.079, 10.145], [7.272, 7.533, 12.372], [4.367, 3.67, 6.388], [4.157, 7.933, 13.098], [7.838, 8.437, 11.11], [9.967, 5.526, 11.772], [8.489, 4.893, 11.4], [1.03, 7.932, 11.745], [2.022, 5.938, 6.22], [6.277, 7.185, 8.237], [3.498, 6.462, 12.704], [3.202, 4.806, 6.253], [3.911, 0.792, 6.923], [8.727, 9.536, 7.434], [6.564, 2.66, 9.631], [3.847, 7.892, 7.988], [0.411, 1.071, 15.988], [3.892, 2.138, 5.965], [4.679, 3.568, 7.977], [0.535, 7.675, 8.323], [0.061, 2.708, 6.514], [8.256, 3.218, 11.654], [7.195, 4.681, 6.015], [7.486, 8.92, 6.603], [1.434, 8.998, 8.567], [0.747, 5.16, 5.503], [5.66, 8.864, 9.802], [3.81, 9.864, 6.142], [-0.055, 6.989, 9.648], [7.23, 0.52, 10.983], [8.004, 7.891, 13.74], [3.434, 1.798, 12.776], [7.202, 4.192, 7.553], [10.064, 4.243, 6.164], [7.402, 5.902, 12.05], [3.41, 5.611, 11.323], [5.148, 2.332, 8.905], [7.341, 6.294, 5.954], [0.371, 0.977, 8.769], [4.284, 2.569, 11.702], [1.955, 10.37, 10.554], [2.702, 7.331, 5.63], [9.688, 4.899, 7.616], [8.979, 2.593, 8.589], [5.714, 4.137, 5.537], [1.883, 5.608, 10.831], [3.955, 4.165, 11.667], [8.301, 4.972, 9.81], [9.943, 1.676, 7.638], [4.094, 8.228, 14.654], [5.21, 1.019, 7.919], [5.677, 7.85, 12.542], [9.263, 0.498, 23.457], [0.541, 9.423, 17.955], [9.3, 1.523, 19.559], [0.514, 2.892, 21.441], [2.266, 4.309, 21.922], [0.514, 1.646, 23.029], [7.52, 6.891, 23.032], [9.285, 5.353, 18.188], [5.766, 4.31, 21.922], [7.495, 2.666, 19.306], [3.955, 4.086, 17.833], [7.525, 7.892, 19.309], [0.518, 4.146, 17.861], [2.333, 0.08, 18.098], [5.756, 1.533, 19.506], [7.525, 8.14, 21.45], [5.759, 4.023, 19.73], [0.515, 5.419, 21.642], [9.266, 9.555, 21.935], [0.517, 8.141, 21.449], [0.484, 2.723, 19.324], [2.249, 6.768, 19.686], [9.27, 8.187, 23.411], [2.265, 8.189, 23.405], [7.515, 1.644, 23.027], [2.263, 2.941, 23.397], [9.325, 6.762, 19.596], [5.785, 5.272, 17.914], [9.264, 2.94, 23.402], [4.014, 0.171, 21.638], [9.228, 9.278, 19.776], [7.542, 9.236, 17.785], [5.755, 9.289, 19.707], [0.368, 1.48, 17.587], [4.023, 7.925, 19.305], [2.262, 5.356, 18.26], [4.017, 5.423, 21.634], [3.829, 6.597, 17.706], [5.763, 2.94, 23.393], [2.251, 4.043, 19.807], [2.263, 9.557, 21.931], [5.758, 0.114, 17.989], [2.27, 5.746, 23.45], [3.952, 9.284, 17.757], [7.517, 0.167, 21.643], [7.534, 1.272, 17.764], [1.863, 0.327, 15.964], [2.201, 1.553, 19.459], [2.265, 0.501, 23.453], [5.815, 5.578, 15.973], [0.513, 0.169, 21.644], [4.012, 2.897, 21.438], [5.765, 9.558, 21.93], [7.592, 4.086, 17.859], [5.767, 5.747, 23.449], [7.681, 6.592, 17.665], [7.521, 2.891, 21.441], [7.518, 5.42, 21.638], [9.19, 0.042, 18.144], [4.039, 2.674, 19.28], [4.013, 1.646, 23.023], [4.018, 6.893, 23.028], [9.266, 5.745, 23.454], [9.267, 4.306, 21.926], [0.134, 2.302, 14.973], [0.517, 6.892, 23.033], [5.769, 6.775, 19.347], [5.768, 8.189, 23.402], [2.319, 9.303, 19.771], [4.016, 8.145, 21.446], [5.763, 0.5, 23.451], [0.546, 7.953, 19.334], [6.574, 7.904, 15.767], [4.021, 1.294, 17.686], [1.712, 2.466, 13.664], [2.371, 7.793, 16.22], [4.335, 5.299, 14.599], [9.572, 1.45, 13.125], [0.614, 6.636, 17.67], [7.693, 0.596, 15.174], [3.9, 0.285, 14.752], [9.283, 4.068, 19.787], [9.634, 0.046, 15.947], [5.848, -0.121, 15.921], [9.669, 9.199, 13.669]]}, "run_times": ["melt and quench of 2 cells with the learned potential PET-MAD, 64 runs (157 atoms): 2,708 to 5,599 s each on 4 vCPUs (AMD EPYC, Intel Xeon).", "r²SCAN relaxation, 125 runs (157 atoms): 108 to 845 s each on 16 vCPUs (AMD EPYC, Intel Xeon).", "HSE06 single point, 4 runs (157 atoms): 424 to 968 s each on 16 vCPUs (AMD EPYC, Intel Xeon)."]}